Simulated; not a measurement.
{"series": "Sc(CH3C(O)CHC(CH2)O)* → Sc* + CH3C(O)CHC(CH2)O*, on the clean faces of conductors", "what_changes": "the face", "about": "These values are gathered from the members' own records, and the series may have further members that aren't given here. A pair of members is compared in the methods that have both. The methods disagree on it if two put it in opposite orders, each by more than any stated margin, and it's otherwise too close to tell if one is within that margin. Signs are counted likewise. A percentage is null where the mean size is within the margin. Agreement between methods doesn't show that they're right.", "quantities": [{"quantity": "the reaction's energy, in eV", "methods_and_checks": ["Plane-wave PAW DFT. rev-vdW-DF2 made the structures and vibrations, from starts that learned potentials proposed, and r²SCAN+rVV10, optB88-vdW and RPBE are single points on those structures. optB88-vdW is close kin to rev-vdW-DF2, so their agreement shows little, and RPBE has no dispersion, so it binds large fragments too weakly. A star marks what is adsorbed. Each fragment is alone in its cell on a clean face, where a film that grows is crowded and rough. Energies are electronic, with no zero-point energy unless they say so. Against 9 binding energies of H, O and small molecules on Ru, Rh and Ir, derived from measurements, the mean absolute error was 0.33 eV (29% of the mean size) in rev-vdW-DF2, 0.49 (43%) in r²SCAN+rVV10, 0.33 (29%) in optB88-vdW and 0.29 (25%) in RPBE. In rev-vdW-DF2, all of them were too strong. RPBE's error is mostly that of NH₃ and two alkanes, which it binds too weakly or not at all. In rev-vdW-DF2, 7 differences between them of over 0.2 eV (0.61 on average) were 25% off, and 100% had the right sign. So rev-vdW-DF2 missed our pass mark (0.2 eV and 25%, with differences under 50% off and 85% right in sign). Trends between faces are barely tested. No measured case had a halogen, a precursor or a large ligand, or was on Mo or a compound. In all 26 whole reactions that were checked against tabulated enthalpies (of metal halides, carbonyls and RuO₄), all four methods put the way from the gaseous precursor to the film too far uphill, by a mean 1.6 to 1.9 eV a molecule (47% to 57% of the mean size). Their spread doesn't show this error, and how it's shared among the steps is unknown."], "members": [{"member": "Al₃Sc(111)", "rev-vdW-DF2": 1.31, "r²SCAN+rVV10": 1.31, "optB88-vdW": 1.28, "RPBE": 1.59}, {"member": "ScSi(010)", "rev-vdW-DF2": 1.56, "r²SCAN+rVV10": 1.59, "optB88-vdW": 1.55, "RPBE": 1.14}], "agreement": {"margin": 0.05, "all methods but RPBE": {"on_each_member's_sign": {"agree": 2, "disagree": 0}, "on_each_pair's_order": {"agree": 1, "disagree": 0}}, "all methods": {"on_each_member's_sign": {"agree": 2, "disagree": 0}, "on_each_pair's_order": {"agree": 0, "disagree": 1}}, "r²SCAN+rVV10 against rev-vdW-DF2": {"on_each_member's_sign": {"agree": 2, "disagree": 0}, "on_each_pair's_order": {"agree": 1, "disagree": 0}, "mean_difference": 0.015, "mean_absolute_difference_as_percent_of_the_mean_size": 1.0, "mean_absolute_difference_in_changes_between_members_as_percent_of_their_mean_size": 12.0}, "optB88-vdW against rev-vdW-DF2": {"on_each_member's_sign": {"agree": 2, "disagree": 0}, "on_each_pair's_order": {"agree": 1, "disagree": 0}, "mean_difference": -0.02, "mean_absolute_difference_as_percent_of_the_mean_size": 1.4, "mean_absolute_difference_in_changes_between_members_as_percent_of_their_mean_size": 8.0}, "RPBE against rev-vdW-DF2": {"on_each_member's_sign": {"agree": 2, "disagree": 0}, "on_each_pair's_order": {"agree": 0, "disagree": 1}, "mean_difference": -0.07, "mean_absolute_difference_as_percent_of_the_mean_size": 24.4, "mean_absolute_difference_in_changes_between_members_as_percent_of_their_mean_size": 280.0}}}, {"quantity": "the barrier, as the rise from the reactants to the highest of them, the top and the products, in eV", "methods_and_checks": ["Plane-wave PAW DFT. rev-vdW-DF2 made the structures and vibrations, from starts that learned potentials proposed, and r²SCAN+rVV10, optB88-vdW and RPBE are single points on those structures. optB88-vdW is close kin to rev-vdW-DF2, so their agreement shows little, and RPBE has no dispersion, so it binds large fragments too weakly. A star marks what is adsorbed. Each fragment is alone in its cell on a clean face, where a film that grows is crowded and rough. Energies are electronic, with no zero-point energy unless they say so. Against 15 barriers of small molecules on Ru, Rh, Ir and NiAl, derived from measurements (three are those of functionals that match molecular beams, one of them RPBE), the mean absolute error was 0.41 eV (46% of the mean size) in rev-vdW-DF2, 0.50 (55%) in r²SCAN+rVV10, 0.35 (39%) in optB88-vdW and 0.16 (18%) in RPBE. On average rev-vdW-DF2 put the 7 from the gas 0.56 eV (77%) too low, the 5 splittings on the surface 0.29 eV (31%) too low and the 3 recombinations 0.28 eV (22%) too high. In rev-vdW-DF2, 29 differences between them of over 0.2 eV (0.87 on average) were 58% off, and 86% had the right sign. So rev-vdW-DF2 missed our pass mark (0.2 eV and 25%, with differences under 50% off and 85% right in sign). RPBE met it. Trends between faces are barely tested. No measured case had a halogen, a precursor or a large ligand, or was on Mo or a silicide. In all 26 whole reactions that were checked against tabulated enthalpies (of metal halides, carbonyls and RuO₄), all four methods put the way from the gaseous precursor to the film too far uphill, by a mean 1.6 to 1.9 eV a molecule (47% to 57% of the mean size). Their spread doesn't show this error, and how it's shared among the steps is unknown."], "members": [{"member": "Al₃Sc(111)", "note": "On a rigid slab the saddle has no imaginary mode, so its lowest one is left out of the rates.", "rev-vdW-DF2": 1.9, "r²SCAN+rVV10": 2.03, "optB88-vdW": 1.89, "RPBE": 2.19}, {"member": "ScSi(010)", "note": "On a rigid slab the saddle has no imaginary mode, so its lowest one is left out of the rates.", "rev-vdW-DF2": 1.9, "r²SCAN+rVV10": 1.96, "optB88-vdW": 1.86, "RPBE": 1.51}], "agreement": {"margin": 0.05, "all methods but RPBE": {"on_each_member's_sign": {"agree": 2, "disagree": 0}, "on_each_pair's_order": {"agree": 0, "disagree": 0, "too_close_to_tell": 1}}, "all methods": {"on_each_member's_sign": {"agree": 2, "disagree": 0}, "on_each_pair's_order": {"agree": 0, "disagree": 0, "too_close_to_tell": 1}}, "r²SCAN+rVV10 against rev-vdW-DF2": {"on_each_member's_sign": {"agree": 2, "disagree": 0}, "on_each_pair's_order": {"agree": 0, "disagree": 0, "too_close_to_tell": 1}, "mean_difference": 0.095, "mean_absolute_difference_as_percent_of_the_mean_size": 5.0, "mean_absolute_difference_in_changes_between_members_as_percent_of_their_mean_size": null}, "optB88-vdW against rev-vdW-DF2": {"on_each_member's_sign": {"agree": 2, "disagree": 0}, "on_each_pair's_order": {"agree": 0, "disagree": 0, "too_close_to_tell": 1}, "mean_difference": -0.025, "mean_absolute_difference_as_percent_of_the_mean_size": 1.3, "mean_absolute_difference_in_changes_between_members_as_percent_of_their_mean_size": null}, "RPBE against rev-vdW-DF2": {"on_each_member's_sign": {"agree": 2, "disagree": 0}, "on_each_pair's_order": {"agree": 0, "disagree": 0, "too_close_to_tell": 1}, "mean_difference": -0.05, "mean_absolute_difference_as_percent_of_the_mean_size": 17.9, "mean_absolute_difference_in_changes_between_members_as_percent_of_their_mean_size": null}}}]}